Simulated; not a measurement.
{"formula": "Bi2NiO6", "space_group": "P4_2/mnm", "property": "altermagnetism and spin splitting", "method": {"name": "r²SCAN+U (U = 2.4 eV on Ni)", "program": "dft", "known_error": "Its classing of a given order agreed with a second analysis for all 137 antiferromagnets in our tests, so it is as sure as the calculated order and structure."}, "notes": ["These values belong to the calculated collinear order, which may well not be the real one, and another order would have others.", "In the calculated order, spins are opposed in half of the Ni–Ni pairs at 4.83 Å and in half at 5.94 Å. The real crystal's pattern can be another.", "The values leave out spin–orbit coupling.", "The remaining notes are on the crystal's structure and ground state.", "The ground state's band edges weren't searched for again with spin–orbit coupling, so its gap with that may be too wide. The ground state's two gaps alone don't show whether spin–orbit coupling has inverted the bands.", "In our tests on oxides of divalent Mn or Ni, the gap in r²SCAN with a U was mostly too narrow, by up to 1.8 eV.", "r²SCAN+U can choose the wrong magnetic order, or give one to a crystal that really has none."], "structure": {"cell": {"a": 4.83, "c": 9.727}, "sites": [["Bi", "4e", 0, 0, 0.3329], ["Ni", "2a", 0, 0, 0], ["O", "4f", 0.3012, 0.3012, 0], ["O", "8j", 0.309, 0.309, 0.3366]], "relaxed_in": "r²SCAN+U (U = 2.4 eV on Ni)", "starting_structure": "a calculated one from the Materials Project"}, "values": {"is_altermagnet": false, "largest_spin_moment_within_a_sphere_μB": 1.69, "best_other_order_less_best_altermagnet_meV_per_magnetic_atom": -15}, "ground_state": {"method": "r²SCAN+U", "program": "dft", "energy_above_hull_meV_per_atom": 10, "magnetic_order": "antiferromagnetic"}, "notes_on_the_results": {"notes": ["It isn't an altermagnet, since a translation takes one spin's atoms to the other's, which makes the two spins' bands the same at every k-point. Of the orders that were searched, the best altermagnet lies 15 meV per Ni higher. That compares the best order of each sort on the structure and k-points of the search's rougher runs, and so leaves out what each gains by relaxing."]}}